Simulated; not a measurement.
{"formula": "Sr4Fe3IrSi4", "space_group": "Pm", "property": "orbital make-up of the electronic states", "method": {"name": "r²SCAN+rVV10, with Löwdin's projections of the states", "program": "our DFT code", "known_error": "In our tests on 61 crystals, our DFT code and VASP agreed within 0.05 eV on a centre and 1 point on a share nine times in ten, but another choice of orbitals often changes a share by 10 to 60% of itself, and typically moves a centre by 0.1 eV, or by 0.3 for an early metal's d and 0.7 for a metal's p."}, "notes": ["Our DFT code projects the states on free atoms' orbitals, made orthogonal by Löwdin's method, and our own script averages over energy, so counts and shares are approximate.", "A shell's centre is the mean energy of the middle 80% of its filled states, over all its element's atoms, and its marks are the means around their 10% and 90% points. Its count includes its share of the bonds, so a formally empty shell has one too.", "Energies are from the Fermi level, and states are counted down to −12 eV, or −17 for Si 3p. A shell may have gaps between its marks, so its centre is a mean and needn't be a level. Weight in a distant band can pull a mark far out, and the centre too.", "Densities of states are of both spins, and are converged to about 5%, except beside narrow peaks and in dips. Those at the Fermi level are averaged over about 0.1 eV, so beside a steep edge they take in its tail.", "The rest of the states lies in shells that aren't named, such as most elements' outer s, or in no orbital, as between the atoms. Most metals' empty p shells aren't projected on, so their neighbours' counts and shares take in part of that weight.", "The empty d shell of Sr is projected on for the shares, and not for the counts.", "The d shell of Sr is wide enough to take in part of the neighbours' states, so its weight at the Fermi level can be too high.", "These states are calculated without spin–orbit coupling, which would split Ir 5d.", "The remaining notes are on the crystal's structure and ground state.", "r²SCAN puts the magnetic metals Cr, Fe and Co too low in energy beside many of their compounds, so one that has been made can seem unstable, most of all where that element is among its competing phases.", "r²SCAN+rVV10 can give a metal moments that are too large, or that the real one lacks, and can choose the wrong order."], "structure": {"cell": {"a": 3.961, "b": 3.993, "c": 18.016, "beta": 90.45}, "sites": [["Sr", "1a", 0, 0, 0], ["Sr", "1a", 0.0204, 0, 0.5006], ["Sr", "1b", 0.494, 0.5, 0.8069], ["Sr", "1b", 0.5102, 0.5, 0.3053], ["Fe", "1a", 0.484, 0, 0.6525], ["Fe", "1a", 0.505, 0, 0.1502], ["Fe", "1b", 0.0308, 0.5, 0.6552], ["Ir", "1b", 0.0055, 0.5, 0.1523], ["Si", "1a", 0.0075, 0, 0.2231], ["Si", "1a", 0.9863, 0, 0.7263], ["Si", "1b", 0.5031, 0.5, 0.0801], ["Si", "1b", 0.5292, 0.5, 0.5818]], "relaxed_in": "r²SCAN+rVV10", "starting_structure": "a calculated one, made by putting other elements into a structure from the Materials Project or the Crystallography Open Database and relaxing it with the learned potential PET-OMat"}, "values": {"filled_shells": {"Fe 3d": {"electrons_per_atom": 6.8, "centre_eV": -2.63, "lower_mark_eV": -4.4, "upper_mark_eV": -0.7}, "Ir 5d": {"electrons_per_atom": 8.2, "centre_eV": -3.55, "lower_mark_eV": -5.8, "upper_mark_eV": -1.2}, "Si 3p": {"electrons_per_atom": 3.5, "centre_eV": -2.85, "lower_mark_eV": -5.0, "upper_mark_eV": -0.8}}, "states_at_the_fermi_level_per_eV_per_atom": 0.41, "mean_states_per_eV_per_atom_in_ranges_from_the_fermi_level": {"−1.5 to 0 eV": 0.66, "−0.3 to 0 eV": 0.52, "0 to 0.3 eV": 0.55, "0 to 1.5 eV": 0.76}, "shares_at_the_fermi_level_percent": {"Fe 3d": 38, "Sr 4d": 30, "Si 3p": 15, "Ir 5d": 6, "the rest": 11}, "states_at_the_fermi_level_per_eV_per_atom_of_its_element": {"Sr 4d": 0.36, "Fe 3d": 0.62, "Ir 5d": 0.3, "Si 3p": 0.18}}, "ground_state": {"method": "r²SCAN+rVV10", "program": "our DFT code", "energy_above_hull_meV_per_atom": 114, "magnetic_order": "antiferromagnetic"}, "notes_on_the_results": {"notes": ["Within 1.5 eV of the Fermi level the density of states, per eV and atom and averaged over about 0.1 eV, is highest (1.08) at +1.00 eV. Within 1.5 eV of the Fermi level it is lowest (0.41) at the Fermi level.", "The remaining notes are on the crystal's structure and ground state.", "The crystal's relaxation began in space group P-4m2 with 12 atoms in the primitive cell, and didn't keep that symmetry."]}, "run_times": {"this_property": ["Our DFT code, r²SCAN+rVV10 single point with density of states, 2 runs (24 atoms, 135 k-points, 612-point k-mesh for the density of states, spin-polarised): 11 to 13 min each on 16 vCPUs (AMD EPYC).", "Of these, the runs added for the analysis of the shells (methods run: r²SCAN+rVV10) used 2.9 vCPU-hours.", "Of these, the runs added for the analysis of the Fermi level (methods run: r²SCAN+rVV10) used 3.4 vCPU-hours.", "A calculation may also rest on runs that weren't added for it."]}}